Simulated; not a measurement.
{"formula": "BaYAuS3", "space_group": "Cmcm", "property": "refractive index and optical absorption", "method": {"name": "r²SCAN by independent particles, moved to HSE06's gap, without excitons, local fields, phonons or spin–orbit coupling", "program": "dft", "known_error": "In our tests on 54 crystals with direct gaps over 1.2 eV, it missed the refractive index measured below the gap by 3% on average, while Abbe numbers were about a quarter too high, and absorption near the edge was often only half the measured."}, "notes": ["If p, d or f levels of Au form a band edge, spin–orbit coupling mixes them, which can brighten a weak or forbidden transition, though not one that parity forbids, and can shrink the spread between polarisations.", "The onsets share the error of HSE06's gap. In our tests on 150 semiconductors to which it gave 1 to 4 eV, HSE06 missed the measured gap by 0.3 eV on average, and was up to about 1 eV too narrow in ionic ones.", "Coordinates of k are in the reciprocal axes of the conventional cell.", "The remaining notes are on the crystal's structure and ground state.", "The gap in r²SCAN is typically 20 to 30% too narrow, by our tests."], "values": {"refractive_index_at_long_wavelengths": 2.52, "electronic_permittivity": 6.38, "refractive_index_at_589_nm": 2.7, "refractive_index_at_589_nm_by_polarisation": {"along a": 2.72, "along b": 2.64, "along c": 2.73}, "birefringence_at_long_wavelengths": 0.075, "birefringence_at_589_nm": 0.093, "abbe_number": null, "onset_of_direct_absorption_at_1_per_μm_eV": 2.79, "onset_above_band_gap_eV": 0.31, "onset_of_direct_absorption_at_10_per_μm_eV": 3.54, "direct_absorption_at_589_nm_per_μm": 0, "efficiency_of_an_ideal_solar_cell_0.5_μm_thick_by_direct_absorption_percent": 6.5}, "structure": {"cell": {"a": 4.102, "b": 13.726, "c": 10.343}, "sites": [["Ba", "4c", 0, 0.2541, 0.25], ["Y", "4a", 0, 0, 0], ["Au", "4c", 0, 0.5402, 0.25], ["S", "4c", 0, 0.9249, 0.25], ["S", "8f", 0, 0.3651, 0.5483]], "relaxed_in": "r²SCAN", "starting_structure": "a calculated one from the Open Quantum Materials Database"}, "ground_state": {"method": "r²SCAN", "program": "dft", "energy_above_hull_meV_per_atom": 72, "magnetic_order": "none"}, "notes_on_the_results": {"notes": ["Every transition is moved up by 0.55 eV, which makes the least direct gap 2.65 eV, as in HSE06. The band gap in HSE06 is 2.48 eV, and without phonons nothing is absorbed between the two.", "The transition across r²SCAN's least direct gap, at the zone-boundary point k = (0, 1, 0), is weak: its Kane energy 2|p|²/m is 0.02 eV, as a mean over polarisations (0.05 along a, 0.00 along b and 0.00 along c). The first transition at that point whose mean Kane energy is 1 eV or more lies 1.09 eV higher.", "Some polarisation reaches 1 per μm at 2.73 eV, and at 3.04 eV all of them do, a spread of 0.31 eV. By axis, it is first reached at 2.73 eV along a, 3.04 eV along b and 2.79 eV along c.", "Up to 10 eV, the mean ε₂, smoothed by 0.1 eV, has a peak of 13 at 4.5 eV.", "The mean index rises by 0.1630 from 656 to 486 nm, for an Abbe number of 10.4, which doesn't count, since the crystal absorbs at or near those wavelengths.", "Sunlight (AM1.5G) offers 6.4 mA/cm² above the band gap of 2.48 eV, of which a film 500 nm thick on a mirror, with no reflection at its front, absorbs 3.3 by direct transitions. With only the radiative loss of a perfect absorber with that gap, a film's efficiency would be 6.5%."]}, "run_times": {"this_property": ["HSE06 single point with band energies (12 atoms, 48 k-points, bands at 1 k-point): 26 s on 16 vCPUs (AMD EPYC).", "r²SCAN single point with independent-particle optics (12 atoms, 81 k-points, 132 bands, k·p interpolation between the k-points): 54 s on 4 vCPUs (AMD EPYC).", "r²SCAN single point with independent-particle optics (12 atoms, 81 k-points, 1 k-point for the optics, 42 empty bands): 16 s on 4 vCPUs (AMD EPYC).", "Together these used 12 vCPU-minutes."]}}